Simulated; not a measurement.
{"property": "hyperfine couplings of a paramagnetic defect, as ESR and ENDOR would see them", "host": "bixbyite In₂O₃", "formula": "In2O3", "defect": "F on a site of O next to a vacancy of In", "symbol": "F_O–v_In", "charge": -1, "spin_S": "1/2", "lies_on": "site 2 of In's 2 kinds (6 O at a mean 2.19 Å in the crystal)", "method": "Every coupling is calculated by DFT, and not measured, in the plane-wave PAW program VASP 6.6.1 (a patched build), with the tensors as in Szász, Hornos, Marsman and Gali (Phys. Rev. B 88, 075202). Each is under its method's name: the screened hybrid HSE06; DD-PBE0, an unscreened hybrid with a share of 1/ε∞ = 0.232 of exact exchange (with ε∞ from r²SCAN in our DFT code); the meta-GGA r²SCAN; or the GGA PBEsol. With less exact exchange a trapped carrier tends to spread further. The cell has 160 sites, on r²SCAN's lattice from our DFT code, with the Γ point alone, a cutoff of 400 eV and the PAW files F, In_d and O. The starting structure and the spin came from an earlier search over sites, shapes and spins, in r²SCAN and HSE06 in our DFT code. HSE06 relaxed it at that spin, aiming at forces under 0.05 eV/Å. Each method was then made self-consistent at that one structure and spin, from HSE06's orbitals. The contact term includes VASP's perturbative term for the core's polarisation at F and O, which VASP finds with a GGA's potential in every method. It leaves out the frozen core's polarisation at In. The calculation is scalar-relativistic, with no spin–orbit coupling, and so has no g shift and no orbital term. It has no vibrations either. Nuclear spins, moments and abundances are from EasySpin's table, after Stone (IAEA INDC(NDS)-0658 and 0650).", "lab_check": "For nuclei other than transition-metal guests' own, the method passed its check against 73 measured couplings of 45 centres: HSE06's median error in a coupling's size was 7%, with 65 within 30%. DD-PBE0's was 7%, r²SCAN's 10% and PBEsol's 19%. HSE06's median error in 16 measured quadrupole couplings' sizes was 8%, and 58 of 71 centres had the point group of their source's model. Signs weren't checked, and many of the measured values were read from abstracts or from others' tables. Another 8 measured centres have no finished calculation.", "known_error": "In tests in HSE06 on a few centres, the largest coupling of the atom with the most spin changed by up to 7% in a cell twice as large (5 centres, in SiC, AlN, Si₃N₄ and HfO₂), by up to 3% with a higher cutoff and finer grids (9 centres), and by under 1% when relaxed further (10). In the first two of those tests, weaker couplings changed by up to 11% and 6%. All of those were at the Γ point. For five more centres in smaller cells of InGaZnO₄, In₂O₃ and ZnO, three of them at a mean-value point, the higher cutoff and finer grids changed none by over 4%. In narrower gaps the spin reaches further, and the errors are larger: for Se⁺ in Si, in PBEsol, 512 sites on a mesh changed the nearest Si's coupling by about 20%, and a weaker one by over a factor of two. Each PAW file was tested on a few small radicals or free ions, against all-electron X2C in PySCF in the same functional, with the coupling's operator by our own code. Each isotope below has VASP's error in a for the worst test with s-like spin, and for the worst with pure p or d spin, whose a comes from polarisation alone, where there was such a test. Those errors are percentages of the all-electron HSE06 value, and a positive one lies on the side away from zero. With p or d spin, much of r²SCAN's and PBEsol's difference from HSE06 in a is this error in the core's treatment, so b and the atoms' spins compare the functionals more fairly. The field gradients weren't tested in that way. Quadrupole couplings of B, Zn, Ga, Ge and In may be somewhat off. Searching 61 defects again, with three times the random moves, found a lower state at 7 of their 183 stable charges (4%).", "definitions": "Couplings are for H = S·A·I, with the state's whole spin S, and include the sign of the isotope's magnetic moment. The isotropic part a is the contact term. The axial part b is half of the dipolar principal value of largest size, so an axial tensor has a + 2b along its axis and a − b across it. At g = 2, 28.0 MHz splits a line by 1 mT. Vzz is the electric field gradient's principal value of largest size, and η is |Vxx − Vyy|/|Vzz|. In the methods other than HSE06, b and Vzz are from the principal values whose axes lie nearest to HSE06's. An atom's spin is the net spin, in electrons, of all the space that is nearer to it than to any other atom, so a vacancy's is shared among its neighbours. The parts by angular momentum are those within its PAW sphere, which misses much of a diffuse orbital and can take in some of a neighbour's. Places are in Å from the defect's middle. They and the axes are in the Cartesian frame of the primitive cell below. A small v is a vacancy.", "notes": ["In the search this charge was never the lowest, at any Fermi level in the gap, so it would be seen only out of equilibrium, as after light or irradiation."], "structure_in_HSE06": {"in_words": "One F lies on a 4-fold site of O, with 3 In at 2.21 to 2.31 Å and 3 O at 2.72 to 2.77 Å. A 6-fold site of In is empty, 2.19 Å from the F.", "atoms_as_element_x_y_z_spin": ["F 0.49 0.55 0.81 0.00", "In -0.50 2.03 2.12 0.00", "In 2.11 -0.24 2.13 0.00", "O -1.54 -1.77 0.78 0.02", "In 1.72 1.98 -0.53 0.00", "O 0.97 -2.28 -1.73 0.01", "O 1.11 0.80 -2.12 0.00", "O -2.11 -1.84 -2.15 0.90", "O -1.96 1.20 -1.73 0.01", "O 0.87 1.02 3.47 0.00", "O 3.19 1.00 0.67 0.00", "O 0.94 3.27 1.09 0.00"]}, "spin_on_all_atoms_by_element": {"HSE06": {"F": 0.0, "In": -0.02, "O": 1.02}, "DD-PBE0": {"F": 0.0, "In": -0.02, "O": 1.02}, "r²SCAN": {"F": 0.0, "In": -0.02, "O": 1.02}, "PBEsol": {"F": 0.0, "In": -0.02, "O": 1.02}}, "isotopes": {"¹⁹F": {"I": "1/2", "γ/2π_MHz/T": 40.078, "natural_abundance_percent": 100.0, "tests_on_radicals": {"with s-like spin": {"all_electron_a_in_HSE06_MHz": 999, "VASP's_error_percent": {"HSE06": -1, "r²SCAN": 7, "PBEsol": 0}}, "with pure p spin": {"all_electron_a_in_HSE06_MHz": 153, "VASP's_error_percent": {"HSE06": 32, "r²SCAN": 205, "PBEsol": 59}}, "VASP's_error_in_b_in_HSE06_percent": 1}}, "¹⁷O": {"I": "5/2", "γ/2π_MHz/T": -5.774, "Q_barn": -0.0256, "natural_abundance_percent": 0.038, "tests_on_radicals": {"with s-like spin": {"all_electron_a_in_HSE06_MHz": -275, "VASP's_error_percent": {"HSE06": 3, "r²SCAN": 15, "PBEsol": 6}}, "with pure p spin": {"all_electron_a_in_HSE06_MHz": -58.8, "VASP's_error_percent": {"HSE06": 5, "r²SCAN": 69, "PBEsol": 19}}, "VASP's_error_in_b_in_HSE06_percent": 2}}, "¹¹⁵In": {"I": "9/2", "γ/2π_MHz/T": 9.386, "Q_barn": 0.77, "natural_abundance_percent": 95.71, "tests_on_radicals": {"with s-like spin": {"all_electron_a_in_HSE06_MHz": 3007, "VASP's_error_percent": {"HSE06": -3, "r²SCAN": 0, "PBEsol": 1}}, "with pure p spin": {"all_electron_a_in_HSE06_MHz": -489, "VASP's_error_percent": {"HSE06": -3, "r²SCAN": 2, "PBEsol": -2}}, "VASP's_error_in_b_in_HSE06_percent": 0}}}, "about_the_shells": "No symmetry was imposed on the runs. The approximate point group has those of the crystal's operations that keep the nearby atoms within 0.07 Å (0.2 Å in a flexible network, if its bonds match), and the main spins and their couplings within 15%, in HSE06 or on a mesh if one was run. Spins and tensors are averaged over it, since the supercell and its k-point often have less symmetry than the defect. Where they split like nuclei by more than that, the group found is too low. A shell is the nuclei of one element that lie about as far from the defect's middle and whose principal values match within about 5% of the largest, by symmetry or by chance. Its values are their mean, and its place, neighbours and axis are those of one of them. Only the defect's own atoms, those with the most spin and the most strongly coupled are given, and none that lies nearly as close to the defect's image in the next cell. The values are for one frozen structure, whose spin can be gathered on fewer atoms than ESR finds. A real centre that hops or tunnels between like distortions shows their average, and one on another of the host's sites may differ.", "approximate_point_group": "C1", "shells": [{"nucleus": "¹⁹F", "count": 1, "role": "the defect's own", "place_Å": "0.49 0.55 0.81", "from_the_nearest_atom_with_the_most_spin_Å": 4.61, "neighbours": "3 In at 2.21 to 2.31 Å", "spin_on_each_atom": {"HSE06": 0.0, "DD-PBE0": 0.0, "r²SCAN": 0.0, "PBEsol": 0.0}, "isotropic_a_MHz": {"HSE06": -0.35, "DD-PBE0": -0.4, "r²SCAN": -0.44, "PBEsol": -0.28}, "core's_part_of_a_in_HSE06_MHz": 0.06, "axial_b_MHz": {"HSE06": 0.71, "DD-PBE0": 0.71, "r²SCAN": 0.71, "PBEsol": 0.88}, "principal_values_in_HSE06_MHz": [-1.08, 1.08, -1.06], "axis_of_b_in_HSE06": "0.57 0.53 0.63"}, {"nucleus": "¹⁷O", "count": 1, "role": "the one with the most spin in HSE06", "place_Å": "-2.11 -1.84 -2.15", "neighbours": "3 In at 2.17 to 2.28 Å", "spin_on_each_atom": {"HSE06": 0.904, "DD-PBE0": 0.897, "r²SCAN": 0.803, "PBEsol": 0.627}, "spin_in_its_sphere_in_HSE06": {"s": 0.013, "p": 0.718}, "isotropic_a_MHz": {"HSE06": -51.5, "DD-PBE0": -49.9, "r²SCAN": -96.5, "PBEsol": -24.7}, "core's_part_of_a_in_HSE06_MHz": 114, "axial_b_MHz": {"HSE06": -132, "DD-PBE0": -131, "r²SCAN": -119, "PBEsol": -90.3}, "principal_values_in_HSE06_MHz": [-315, 80.2, 79.8], "axis_of_b_in_HSE06": "0.65 0.45 0.61", "quadrupole_coupling_eQVzz/h_MHz": {"HSE06": -13.5, "DD-PBE0": -13.4, "r²SCAN": -11.4, "PBEsol": -7.06}, "η_in_HSE06": 0.08}, {"nucleus": "¹¹⁵In", "count": 1, "place_Å": "-3.03 -0.07 -3.00", "from_the_nearest_atom_with_the_most_spin_Å": 2.17, "neighbours": "6 O at 2.08 to 2.22 Å", "spin_on_each_atom": {"HSE06": -0.008, "DD-PBE0": -0.008, "r²SCAN": -0.009, "PBEsol": -0.007}, "spin_in_its_sphere_in_HSE06": {"s": -0.004, "p": -0.007, "d": -0.001}, "isotropic_a_MHz": {"HSE06": -105, "DD-PBE0": -104, "r²SCAN": -110, "PBEsol": -116}, "axial_b_MHz": {"HSE06": -3.01, "DD-PBE0": -2.99, "r²SCAN": -3.21, "PBEsol": -2.46}, "principal_values_in_HSE06_MHz": [-111, -103, -101], "axis_of_b_in_HSE06": "-0.17 0.97 -0.18", "quadrupole_coupling_eQVzz/h_MHz": {"HSE06": -178, "DD-PBE0": -177, "r²SCAN": -160, "PBEsol": -147}, "η_in_HSE06": 0.31}, {"nucleus": "¹¹⁵In", "count": 1, "place_Å": "-2.68 -3.12 -0.37", "from_the_nearest_atom_with_the_most_spin_Å": 2.27, "neighbours": "6 O at 2.11 to 2.27 Å", "spin_on_each_atom": {"HSE06": -0.006, "DD-PBE0": -0.005, "r²SCAN": -0.006, "PBEsol": -0.006}, "spin_in_its_sphere_in_HSE06": {"s": -0.003, "p": -0.005, "d": -0.001}, "isotropic_a_MHz": {"HSE06": -60.6, "DD-PBE0": -59.8, "r²SCAN": -67.7, "PBEsol": -76.2}, "axial_b_MHz": {"HSE06": -2.4, "DD-PBE0": -2.37, "r²SCAN": -2.65, "PBEsol": -2.17}, "principal_values_in_HSE06_MHz": [-65.4, -59.3, -57.1], "axis_of_b_in_HSE06": "0.24 0.70 -0.67", "quadrupole_coupling_eQVzz/h_MHz": {"HSE06": -203, "DD-PBE0": -202, "r²SCAN": -186, "PBEsol": -177}, "η_in_HSE06": 0.94}, {"nucleus": "¹¹⁵In", "count": 1, "place_Å": "-0.41 -3.12 -2.98", "from_the_nearest_atom_with_the_most_spin_Å": 2.28, "neighbours": "6 O at 2.05 to 2.28 Å", "spin_on_each_atom": {"HSE06": -0.005, "DD-PBE0": -0.005, "r²SCAN": -0.005, "PBEsol": -0.005}, "spin_in_its_sphere_in_HSE06": {"s": -0.002, "p": -0.005}, "isotropic_a_MHz": {"HSE06": -55.2, "DD-PBE0": -54.3, "r²SCAN": -60.2, "PBEsol": -70.4}, "axial_b_MHz": {"HSE06": -2.14, "DD-PBE0": -2.09, "r²SCAN": -2.25, "PBEsol": -1.96}, "principal_values_in_HSE06_MHz": [-59.4, -53.6, -52.4], "axis_of_b_in_HSE06": "0.74 -0.64 -0.23", "quadrupole_coupling_eQVzz/h_MHz": {"HSE06": -203, "DD-PBE0": -202, "r²SCAN": -186, "PBEsol": -175}, "η_in_HSE06": 0.98}, {"nucleus": "¹⁷O", "count": 1, "place_Å": "-4.09 -1.72 -3.92", "from_the_nearest_atom_with_the_most_spin_Å": 2.66, "neighbours": "4 In at 2.17 to 2.26 Å", "spin_on_each_atom": {"HSE06": 0.06, "DD-PBE0": 0.062, "r²SCAN": 0.085, "PBEsol": 0.106}, "spin_in_its_sphere_in_HSE06": {"s": 0.002, "p": 0.056}, "isotropic_a_MHz": {"HSE06": -11.8, "DD-PBE0": -11.4, "r²SCAN": -15.4, "PBEsol": -6.81}, "core's_part_of_a_in_HSE06_MHz": 9.27, "axial_b_MHz": {"HSE06": -11.1, "DD-PBE0": -11.4, "r²SCAN": -15.0, "PBEsol": -17.3}, "principal_values_in_HSE06_MHz": [-33.9, -0.9, -0.51], "axis_of_b_in_HSE06": "0.73 -0.14 0.66", "quadrupole_coupling_eQVzz/h_MHz": {"HSE06": -0.99, "DD-PBE0": -0.98, "r²SCAN": -0.92, "PBEsol": -1.11}, "η_in_HSE06": 0.82}, {"nucleus": "¹¹⁵In", "count": 1, "place_Å": "-5.55 -0.55 -5.18", "from_the_nearest_atom_with_the_most_spin_Å": 4.76, "neighbours": "6 O at 2.13 to 2.26 Å", "spin_on_each_atom": {"HSE06": 0.001, "DD-PBE0": 0.001, "r²SCAN": 0.001, "PBEsol": 0.002}, "spin_in_its_sphere_in_HSE06": {"s": -0.001, "d": 0.001}, "isotropic_a_MHz": {"HSE06": -25.1, "DD-PBE0": -25.3, "r²SCAN": -40.3, "PBEsol": -46.2}, "axial_b_MHz": {"HSE06": 1.48, "DD-PBE0": 1.57, "r²SCAN": 2.04, "PBEsol": 2.68}, "principal_values_in_HSE06_MHz": [-26.7, -26.5, -22.1], "axis_of_b_in_HSE06": "0.60 -0.53 0.59", "quadrupole_coupling_eQVzz/h_MHz": {"HSE06": -90.1, "DD-PBE0": -89.9, "r²SCAN": -85.9, "PBEsol": -88.2}, "η_in_HSE06": 0.71}, {"nucleus": "¹⁷O", "count": 1, "place_Å": "-1.55 -1.77 0.78", "from_the_nearest_atom_with_the_most_spin_Å": 2.99, "neighbours": "3 In at 2.10 to 2.11 Å", "spin_on_each_atom": {"HSE06": 0.025, "DD-PBE0": 0.026, "r²SCAN": 0.053, "PBEsol": 0.086}, "spin_in_its_sphere_in_HSE06": {"s": 0.001, "p": 0.023}, "isotropic_a_MHz": {"HSE06": -5.32, "DD-PBE0": -5.32, "r²SCAN": -9.74, "PBEsol": -5.75}, "core's_part_of_a_in_HSE06_MHz": 3.74, "axial_b_MHz": {"HSE06": -4.79, "DD-PBE0": -5.02, "r²SCAN": -9.16, "PBEsol": -13.1}, "principal_values_in_HSE06_MHz": [-14.9, -0.76, -0.29], "axis_of_b_in_HSE06": "0.01 -0.11 0.99", "quadrupole_coupling_eQVzz/h_MHz": {"HSE06": 3.83, "DD-PBE0": 3.83, "r²SCAN": 3.51, "PBEsol": 3.13}, "η_in_HSE06": 0.12}], "agreement_between_methods": {"about": "Each is against HSE06. The overlap is 1 − Σ|s − s′|/Σ(|s| + |s′|) over all atoms, and is 1 where their spins are the same. The counts and the mean are over the shells above that have a principal value of 5 MHz or more in HSE06, and the mean is of the changes' sizes, in the principal value whose axis lies nearest to that of HSE06's largest. DD-PBE0 has nearly HSE06's share of exact exchange in this host, so their agreement is little test.", "DD-PBE0": {"overlap_of_the_atoms'_spins": 0.99, "shells_with_the_same_sign_of_a": "7 of 7", "same_strongest_shell": true, "mean_change_in_the_largest_principal_value_percent": 1}, "r²SCAN": {"overlap_of_the_atoms'_spins": 0.9, "shells_with_the_same_sign_of_a": "7 of 7", "same_strongest_shell": true, "mean_change_in_the_largest_principal_value_percent": 31}, "PBEsol": {"overlap_of_the_atoms'_spins": 0.74, "shells_with_the_same_sign_of_a": "7 of 7", "same_strongest_shell": true, "mean_change_in_the_largest_principal_value_percent": 45}}, "host_crystal": {"space_group": "Ia-3", "primitive_cell_Å": ["5.0785 5.0785 5.0785", "5.0785 -5.0785 -5.0785", "-5.0785 5.0785 -5.0785"], "supercell_matrix": [[-1, 1, 0], [-1, -1, -2], [-1, -2, -1]], "nearest_image_Å": 14.4}, "run_times": ["a rough start in PBEsol or PBEsol+U, an HSE06 relaxation, and the couplings in HSE06 and then in the three other methods, in VASP (159 atoms): 6,043 s on 32 vCPUs (AMD EPYC)."]}